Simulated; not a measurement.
{"formula": "AgN3O4", "space_group": "Pbca", "property": "Bader charges", "method": {"name": "r²SCAN, with Bader's analysis of the density", "program": "our DFT code", "known_error": "In our tests on over 100 crystals, our DFT code's and VASP's mean charges of an element differed by 0.01 e in the median, and by about 0.3 e at most, in perchlorates, where our DFT code's match a calculation with all the electrons."}, "notes": ["Sites are numbered by element in the order of the structure's list, and are given only where an element's atoms differ by 0.05 e or more.", "A Bader charge is not an oxidation state: in a salt it's usually smaller, and in an alloy it also counts how the atoms share the space.", "Our own script averages the atoms' charges, and gives any maximum of the density on a bond between two like atoms of a non-metal or metalloid to those atoms.", "The remaining notes are on the crystal's structure and ground state.", "r²SCAN puts Cu's and Ag's filled d levels too high, so such a compound's gap is typically 0.8 to 1.5 eV too narrow, and can close."], "values": {"mean_charges_e": {"Ag": 0.77, "N": 0.4, "O": -0.49}, "charges_of_unlike_sites_e": {"N1": -0.15, "N2": 0.65, "N3": 0.69}, "mean_basin_volumes_Å3": {"Ag": 19.9, "N": 7.6, "O": 13.9}}, "structure": {"cell": {"a": 5.796, "b": 9.844, "c": 13.798}, "sites": [["Ag", "8c", 0.0516, 0.1045, 0.1378], ["N", "8c", 0.0923, 0.6801, 0.8684], ["N", "8c", 0.0826, 0.578, 0.8028], ["N", "8c", 0.1605, 0.6443, 0.9605], ["O", "8c", 0.0772, 0.6176, 0.717], ["O", "8c", 0.068, 0.0435, 0.3243], ["O", "8c", 0.1269, 0.7339, 0.0205], ["O", "8c", 0.2365, 0.0376, 0.9793]], "relaxed_in": "r²SCAN", "starting_structure": "a measured one from the Crystallography Open Database"}, "ground_state": {"method": "r²SCAN", "program": "our DFT code", "energy_above_hull_meV_per_atom": 257, "magnetic_order": "none"}, "run_times": {"this_property": ["Our DFT code, r²SCAN single point with Bader charges (64 atoms, 48 k-points): 37 s on 16 vCPUs (AMD EPYC)."]}}